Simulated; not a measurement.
{"formula": "Cd2Sn2As3P", "space_group": "C2", "property": "Seebeck coefficient against doping and temperature", "of": {"carriers": "holes"}, "method": {"name": "Boltzmann equation at a constant relaxation time, on r²SCAN's bands with spin–orbit coupling and without rVV10", "program": "The DFT code and BoltzTraP2 26.3.1", "known_error": "In our tests on six undoped semimetals at 300 K, it had the wrong sign in four, and missed the measured coefficients by 9 to 177 μV/K. In later tests with the DFT code on ScAs and WSi₂, whose bands overlap by over 1 eV, it had the right signs, and missed their small coefficients by up to 7 μV/K. In our tests on 18 doped crystals with gaps under 1 eV in r²SCAN, it missed 76 measured coefficients by 24 μV/K in the median, and nine in ten by under 100."}, "notes": ["The undoped values hang on the gap, and the coefficient above all on the assumption that electrons and holes have the same relaxation time. At 300 K they hold only for a perfect crystal, since a real one's defects can outnumber so few carriers.", "Each mass is that of one parabolic band with as many holes and the same conductivity or Seebeck coefficient. Those are of the holes alone, and count the undoped crystal's own among them.", "The values without an axis are for grains of all orientations side by side. In so low a symmetry the axes are the conductivity's principal ones, which are found anew at each doping and temperature.", "While one sign of carrier conducts, the coefficient depends on how the relaxation time changes with energy, and not on its length. The second set of values has scattering in proportion to the density of states, which in doped crystals missed measurements by more, nearly always falling short, and sometimes had the wrong sign.", "Doping only moves the Fermi level in the static crystal's bands, which is crude at 10²¹ per cm³. Phonon drag and polarons are left out, and whether the crystal can be so doped or so heated isn't calculated."], "caution": "Some of these results are doubtful; see the notes after them.", "values": {"net_doping_per_cm3": [1e+18, 1e+19, 1e+20, 1e+21], "seebeck_coefficient_microvolt_per_K": {"300 K": [374, 222, 108, 43], "600 K": [-30, 317, 193, 82], "900 K": [-70, 170, 252, 113]}, "seebeck_coefficient_with_scattering_by_density_of_states_microvolt_per_K": {"300 K": [-80, 80, 44, 17], "600 K": [-148, -216, 44, 32], "900 K": [-81, -143, -113, 41]}, "seebeck_coefficient_by_axis_microvolt_per_K": {"best conducting": {"300 K": [345, 199, 104, 41], "600 K": [-23, 308, 186, 79], "900 K": [-65, 174, 244, 110]}, "second": {"300 K": [408, 245, 108, 45], "600 K": [-41, 327, 196, 85], "900 K": [-75, 177, 256, 116]}, "third": {"300 K": [400, 239, 114, 44], "600 K": [-28, 320, 199, 83], "900 K": [-70, 157, 256, 115]}}, "conductivity_over_relaxation_time_1e18_per_ohm_m_s": {"300 K": [0.082, 0.7, 5.7, 46], "600 K": [0.29, 0.62, 5.4, 45], "900 K": [1.0, 0.91, 5.1, 43]}, "conductivity_over_relaxation_time_by_axis_1e18_per_ohm_m_s": {"best conducting": {"300 K": [0.12, 0.97, 6.8, 51], "600 K": [0.35, 0.77, 6.3, 50], "900 K": [1.2, 1.1, 5.9, 48]}, "second": {"300 K": [0.062, 0.59, 5.3, 45], "600 K": [0.27, 0.56, 5.0, 44], "900 K": [0.99, 0.85, 4.8, 43]}, "third": {"300 K": [0.06, 0.55, 4.9, 42], "600 K": [0.26, 0.53, 4.7, 41], "900 K": [0.95, 0.84, 4.5, 40]}}, "undoped_seebeck_coefficient_microvolt_per_K": {"300 K": -223, "600 K": -123, "900 K": -90}, "undoped_seebeck_coefficient_with_scattering_by_density_of_states_microvolt_per_K": {"300 K": -232, "600 K": -107, "900 K": -72}, "undoped_seebeck_coefficient_by_axis_microvolt_per_K": {"best conducting": {"300 K": -207, "600 K": -119, "900 K": -85}, "second": {"300 K": -236, "600 K": -128, "900 K": -94}, "third": {"300 K": -232, "600 K": -125, "900 K": -91}}, "undoped_conductivity_over_relaxation_time_1e18_per_ohm_m_s": {"300 K": 0.037, "600 K": 0.41, "900 K": 1.1}, "undoped_conductivity_over_relaxation_time_by_axis_1e18_per_ohm_m_s": {"best conducting": {"300 K": 0.045, "600 K": 0.48, "900 K": 1.3}, "second": {"300 K": 0.034, "600 K": 0.38, "900 K": 1.1}, "third": {"300 K": 0.032, "600 K": 0.37, "900 K": 1.0}}, "undoped_carriers_of_each_sign_per_cm3": {"300 K": 3.6e+16, "600 K": 6.3e+17, "900 K": 2.5e+18}, "fermi_level_below_the_valence_band_top_eV": {"300 K": [-0.04, 0.03, 0.13, 0.36], "600 K": [-0.15, -0.05, 0.1, 0.35], "900 K": [-0.24, -0.14, 0.04, 0.33]}, "conductivity_mass_in_electron_masses": {"300 K": [0.35, 0.4, 0.5, 0.61], "600 K": [0.47, 0.48, 0.53, 0.62], "900 K": [0.54, 0.54, 0.56, 0.65]}, "seebeck_mass_in_electron_masses": {"300 K": [0.45, 0.54, 0.85, 1.5], "600 K": [0.79, 0.81, 0.98, 1.4], "900 K": [1.0, 1.0, 1.1, 1.4]}, "highest_power_factor_over_relaxation_time_1e10_W_per_m_K2_s": {"300 K": 8.8, "600 K": 31, "900 K": 56}, "doping_at_that_power_factor_per_cm3": {"300 K": 8e+20, "600 K": 9e+20, "900 K": 9e+20}, "seebeck_coefficient_at_that_power_factor_microvolt_per_K": {"300 K": 48, "600 K": 87, "900 K": 120}, "with_a_coefficient_of_at_least_100_microvolt_per_K": {"highest_power_factor_over_relaxation_time_1e10_W_per_m_K2_s": {"300 K": 6.8, "600 K": 30}, "doping_at_that_power_factor_per_cm3": {"300 K": 1e+20, "600 K": 6e+20}, "seebeck_coefficient_at_that_power_factor_microvolt_per_K": {"300 K": 100, "600 K": 100}}, "gap_of_these_bands_eV": 0.15}, "structure": {"cell": {"a": 13.291, "b": 6.078, "c": 6.041, "beta": 116.77}, "sites": [["Cd", "4c", 0.1203, 0, 0.8598], ["Sn", "4c", 0.1243, 0.4888, 0.3771], ["As", "2a", 0, 0.7384, 0], ["As", "4c", 0.2503, 0.7401, 0.7495], ["P", "2b", 0, 0.2547, 0.5]], "relaxed_in": "r²SCAN+rVV10", "starting_structure": "a calculated one from the Open Quantum Materials Database"}, "ground_state": {"method": "r²SCAN+rVV10", "program": "dft", "energy_above_hull_meV_per_atom": 2, "magnetic_order": "none"}, "notes_on_the_results": {"notes": ["The undoped crystal's own electrons and holes change the coefficient by 10 μV/K or more up to 10¹⁸ per cm³ at 300 K, up to 10¹⁹ at 600 K and up to 10¹⁹ at 900 K, and the second set's often at heavier doping and lower temperature too. Those values, of which some even have their sign reversed, hang on the gap, and on giving electrons and holes the same relaxation time. r²SCAN usually makes a gap too narrow. HSE06 gives these bands a gap of 0.50 eV.", "The bands have a gap of 0.15 eV, against a gap of 0.20 eV without spin–orbit coupling. A narrow gap or an overlap can change much with the method, and these results with it.", "Within 0.3 eV of their top, the valence bands have maxima at Γ (one valley) and at Γ (one valley, 0.09 eV lower).", "The sums count the calculated bands' states within 1.2 eV of the band edges, with BoltzTraP2's limit on the Fermi function's argument (fd._FD_XMAX) set to 60. For the second set, our script finds the mean squared velocity at each energy in bins of 0.005 meV, on up to eight randomly shifted k-meshes.", "BoltzTraP2 interpolated the bands from 324 k-points that symmetry leaves distinct, and misses further points near the edges by about 2 meV. As a check, the sums were repeated with those further points in the interpolation, and on a coarser mesh of the interpolated bands, each time with other random shifts. That changes the given tables of Seebeck coefficients and conductivities by 3% or less, with a coefficient's size taken as at least 86 μV/K and at most 500.", "The highest power factor is sought among the dopings of 10¹⁷ to 10²¹ per cm³ that give the coefficient the carriers' own sign, and leave the Fermi level within 0.5 eV of the gap. At 300 and 600 K its coefficient is under 100 μV/K in size, so the carriers' own conduction of heat would leave a poor thermoelectric.", "The remaining notes are on the crystal's structure and ground state.", "In r²SCAN+rVV10, a gap as narrow as this crystal's is often half the real one, or less."]}, "run_times": {"this_property": ["r²SCAN single point, 2 runs (8 atoms): 8 s (50 k-points) and 39 s (200 k-points) on 4 vCPUs (Intel Xeon).", "r²SCAN single point with band energies, 3 runs (8 atoms, 120 k-points): from 10 s (bands at 5 k-points) to 57 s (bands at 157 k-points) on 4 vCPUs, summing to 83 s.", "r²SCAN+SOC single point with band energies, 4 runs (8 atoms, 96 k-points): from 29 s (bands at 58 k-points) to 65 s (bands at 146 k-points) on 16 vCPUs (AMD EPYC), summing to 3.0 min.", "BoltzTraP2, band interpolation and Boltzmann transport, 3 runs (8 atoms, 10 bands): from 48 s to 61 s (both of those: 324 irreducible k-points) on 4 vCPUs, summing to 2.8 min.", "BoltzTraP2, band interpolation and search for valleys (8 atoms, 10 bands, 324 irreducible k-points): 19 s on 4 vCPUs (AMD EPYC).", "Together these used 69 vCPU-minutes."]}}